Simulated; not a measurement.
{"defect": "Al in place of Si", "place": "1.3 Å into the amorphous SiO₂ from interface 2, the C face, (000-1), of 4H-SiC under SiO₂", "stack": "SiO₂ on the polar faces of 4H-SiC", "series": ["an impurity on one Si site of amorphous SiO₂ (at atom Si206) in a stack of SiO₂ on the polar faces of 4H-SiC, by its element"], "model": "The clean cell has 282 atoms and is 11.1 × 11.1 Å in the plane. It repeats 15 Å of 4H-SiC and 11 Å of amorphous SiO₂, with no vacuum. In the plane the 4H-SiC has r²SCAN's lattice constant (a = 3.078 Å). The film is one small, fully bonded network of about 2.2 g/cm³, which stands in for the glass. Interface 1 has 11 Si–O bonds to the film, with one C adatom on three Si. Interface 2 has eight C–Si and three C–O bonds to the film. The cell is one of 48 networks that were annealed by switching bonds under a model of springs, with eight H atoms on chosen sorts of site. The learned potential PET-MAD relaxed the lowest, and r²SCAN chose among eight for a low energy, a clean gap, a small field in the channel and a usual density. The cell was aged until 47 anneals and pushes with PET-MAD proposed nothing that r²SCAN put 0.01 eV lower. r²SCAN then relaxed its atoms and its period. A real interface has many local structures, and this is only one.", "method": "Plane-wave PAW DFT in our DFT code, with waves that fade out about a cutoff of 510 eV and end at 561, the one k-point (¼, ¼, ¼) and 0.01 eV of Gaussian smearing. The meta-GGA r²SCAN and the screened hybrid HSE06 each relaxed all the atoms, at a fixed lattice. The learned potential PET-MAD, which knows no charge, relaxed 48 starts near this site and proposed 12 forms. Rough neutral single points, and then the relaxed states' orbitals, suggested which charges could be stable with the Fermi level between about -1.6 and 4.7 eV on HSE06's scale below. No charge past ±4 was tried, nor past ±2 in a cell that differs from the clean one only by an O atom or an added H. r²SCAN relaxed the likeliest forms, and some that were built by rule, with the charge +1, 0 or −1. In each charge that it held, it also relaxed any new form among the lowest two that another learned potential found from those forms and 32 or more distortions. That search had two rounds, whose starts and forms are counted together, repeats included. The second had more and other distortions, and handed up to twice as many forms to r²SCAN. HSE06 relaxed the lowest of them and further starts, with the charge +1, 0 or −1. Each charge's lowest state was then solved again, in every functional, with a free spin and a search for lower electronic states. A charge counts only if it stays at the defect. Its periodic images are removed by this study's own solution of Komsa and Pasquarello's model, with a Gaussian charge and a fitted dipole between layers of calculated permittivity, lined up at the far atoms. As a check, HSE06 relaxed each state again in a cell of twice the area, without that search. A layer's band edges are calculated apart, in the same functional on a k-mesh, and lined up by the potential at its inner atoms. They are the bulk material's, and lack a thin layer's confinement, though a monolayer's are those of the lone sheet. A crystal's have r²SCAN's shift from spin–orbit coupling, which nothing else has, and a glass's lie in the tails of its bands. No energy has vibrations or temperature.", "known_errors": "Against 10 measured levels of dangling bonds at Si and SiC under SiO₂, HSE06 was 0.58 eV off on average (28% of the gap). That failed our check, as it did no better between like cases than predicting no change. On Si its +1/0 levels were on average 0.31 eV too low (28%), and its 0/−1 levels 0.13 eV too high (12%). On SiC those of a C adatom over a second-layer C, which may not be the measured centre, were 2.01 eV too high (62%). On the hollow site, which was tried afterwards, its +1/0 level was 0.43 eV too low (13%), and its 0/−1 level 0.92 eV too high (28%). Against 46 measured levels of main-group defects in bulk crystals, placed in the middle of such stacks' channels, HSE06 gave a value for 43, and was 0.13 eV off on average (7% of the gap). That missed our marks, but beat predicting no change between like cases. Against 24 measured levels of transition metals placed likewise, HSE06 was 0.18 eV off on average (13% of the gap). That passed our check. Against 9 measured levels in insulators, which are less surely assigned, HSE06 gave a value for 7, and was 0.54 eV off on average (8% of the insulator's calculated gap), mostly too low. That missed our marks, but beat predicting no change between like cases. Against 36 measured valence offsets at insulators, HSE06 was 0.73 eV off on average (36% of their size), mostly too low. That missed our marks, but beat predicting no change between like cases. HSE06's isotropic hyperfine couplings were a median of 22% from 9 measured ones. That missed our marks, but beat predicting no change between like cases. This stack's HSE06 barrier for holes from 4H-SiC into amorphous SiO₂, at its (0001) face, is 0.64 eV (23%) under the median of 4 laboratories' measurements, which span 1.1 eV. This stack's HSE06 barrier for electrons from the valence edge of 4H-SiC into amorphous SiO₂, at its (0001) face, is 0.72 eV (12%) under one laboratory's measurement. A 4×4 k-mesh moved r²SCAN's formation energies of seven defects by up to 0.03 eV (about 1%) in a stack on Si that is 12 Å wide, and a Si vacancy's by 0.18 eV (about 5%) in one of 11 Å. The search for forms had one round unless the method says two, and it can miss a lower one, above all in a glass. After one round, a harder search put some charge over 0.1 eV lower in r²SCAN in 18 of 70 random defects, by 0.55 eV on average (19% of those formation energies) and up to 1.3. After two, a third round did so in 8 of 50 others, by 0.47 eV on average (23% of those formation energies) and up to 1.0. A state with fewer than two unpaired electrons had our DFT code's light search for lower electronic states, and its standard one lowered none of 180 such states. In 139 defects, VASP's r²SCAN levels on the same structures differed by 0.02 eV on average (0.8% of the first layer's HSE06 gap).", "notes": ["In charge +1 the atoms ended in different forms in HSE06 and r²SCAN, so part of their difference is one of structure.", "The defect may have further levels in its own layer's wider gap, since a charge whose orbital lies in the bands of 4H-SiC can't be kept on it here."], "conventions": "Edges, levels and orbitals count from each functional's own valence edge of 4H-SiC, where that layer comes nearest to the defect. A formation energy has the Fermi level there, and exchanges atoms with fcc Al and Si. A solid element has its r²SCAN structure, a dense k-mesh, and no spin unless it's Cr, Mn, Fe, Co or Ni. A hybrid's energy for a metal is a doubtful zero, as the program often warned there of an unstable state, and its search lowered Co and Ni by 0.1 to 0.3 eV an atom. Atoms keep their numbers in the clean stack. The near atoms' places count from the defect's centre, with z across the layers. Each is at its periodic image nearest that, so a bond may cross the cell's edge. An IAO charge is an atom's charge in our DFT code's intrinsic atomic orbitals. A distortion includes any shift of whole layers against each other, which so small a cell can exaggerate.", "the_site_in_the_clean_stack_in_HSE06": {"atoms": [{"atom": "Si206", "bonds_angstrom": ["O 1.598", "O 1.605", "O 1.612", "C 1.846"], "bond_angles_degrees": [105.8, 107.1, 109.1, 110.7, 110.8, 113.3], "iao_charge": 1.66}]}, "band_edges_eV": {"HSE06": {"4H-SiC": {"valence": 0.0, "conduction": 3.13}, "amorphous SiO₂": {"valence": -2.3, "conduction": 5.18}}, "HISS": {"4H-SiC": {"valence": 0.0, "conduction": 3.67}, "amorphous SiO₂": {"valence": -2.62, "conduction": 5.92}}, "TASK": {"4H-SiC": {"valence": 0.0, "conduction": 2.96}, "amorphous SiO₂": {"valence": -2.06, "conduction": 6.44}}, "r²SCAN": {"4H-SiC": {"valence": 0.0, "conduction": 2.6}, "amorphous SiO₂": {"valence": -1.87, "conduction": 4.5}}, "G₀W₀ from HSE06, in the bulk crystal, on HSE06's scale, with no like correction to the defect's levels": {"known_error": "G₀W₀'s edges aren't shown to be better than the hybrids'. It has no vertex terms or vibrations, its gap of Si is 1.41 eV, or 26% over the 1.12 measured at room temperature, and a start from r²SCAN made seven crystals' gaps 6 to 15% narrower.", "4H-SiC": {"valence": -0.68, "conduction": 3.01}}}, "lowest held charges as the Fermi level rises through the gap of 4H-SiC": {"HSE06": ["+1", "0", "−1"], "HISS": ["+1", "0", "−1"], "TASK": ["0", "−1"], "r²SCAN": ["0", "−1"]}, "charge_transition_levels": [{"charges": "+1/0", "eV": {"HSE06": 0.11, "HISS": 0.37, "TASK": -0.69, "r²SCAN": -0.46}, "against 4H-SiC": {"in the gap": ["HSE06", "HISS"], "under the valence edge": ["TASK", "r²SCAN"]}, "in_HSE06": {"both_charges_can_be_the_lowest": true, "mass_weighted_distortion_angstrom_root_u": 7.0, "note": "The two charges differ in their bonds, so the distortion and any relaxation energy include that rebonding, which may have a barrier.", "from the edges of 4H-SiC, eV": {"over_valence": 0.11, "under_conduction": 3.02}, "from the edges of amorphous SiO₂, eV": {"over_valence": 2.41, "under_conduction": 5.06}, "at the fixed atoms of charge +1": {"vertical_level_eV": 3.33, "relaxation_energy_eV": 3.21}, "eV in a cell of twice the area": -0.05}}, {"charges": "0/−1", "eV": {"HSE06": 0.36, "HISS": 0.67, "TASK": 0.01, "r²SCAN": 0.07}, "against 4H-SiC": {"in the gap": ["HSE06", "HISS", "TASK", "r²SCAN"]}, "in_HSE06": {"both_charges_can_be_the_lowest": true, "mass_weighted_distortion_angstrom_root_u": 1.9, "from the edges of 4H-SiC, eV": {"over_valence": 0.36, "under_conduction": 2.78}, "from the edges of amorphous SiO₂, eV": {"over_valence": 2.65, "under_conduction": 4.82}, "at the fixed atoms of charge 0": {"vertical_level_eV": 1.21, "relaxation_energy_eV": 0.85}, "eV in a cell of twice the area": 0.35}}], "U = E(q+1) + E(q−1) − 2E(q), in eV, by q": {"0": {"HSE06": 0.24, "HISS": 0.29, "TASK": 0.69, "r²SCAN": 0.54}}, "charge_states": [{"charge": "+1", "formation_energy_eV": {"HSE06": 2.09, "HISS": 1.84, "r²SCAN": 2.41}, "in_HSE06": {"net_spin_moment_mu_B": 0, "atoms": [{"atom": "Al283", "bonds_angstrom": {"O251": 1.634, "O266": 1.644, "O237": 1.746}, "bond_angles_degrees": [106.1, 115.4, 135.4], "iao_charge": 1.48}], "new_bonds_angstrom": {"C11–O237": 1.58, "O237–Al283": 1.75, "O251–Al283": 1.63, "O266–Al283": 1.64}, "largest_move_of_a_host_atom_angstrom": {"within 5 Å": 1.09, "beyond": 0.5}, "localised_orbitals": [{"eV": 3.05, "spin": "both", "filling": 0.0, "share_on_the_near_atoms": 0.66, "largest_shares": {"C11": 0.17, "Al283": 0.14, "O237": 0.11, "Si16": 0.07}}], "included_correction_for_periodic_images_eV": 0.14, "near_atoms_angstrom": {"Al283": [-0.09, 0.2, -0.42], "O237": [0.52, -1.03, 0.66], "O251": [-1.68, -0.14, -0.63], "O266": [0.85, 1.54, -0.58], "C11": [0.15, -0.5, 2.1], "Si209": [0.88, -2.73, 0.39], "H187": [-0.88, 2.66, 0.96], "Si16": [-1.25, 0.83, 2.61], "Si213": [2.3, 1.95, 0.04], "Si198": [-3.04, 0.18, 0.14], "O273": [-0.27, -3.18, -0.63], "Si27": [1.82, 0.16, 2.72], "C2": [-0.81, 2.57, 2.06], "H186": [3.05, -1.05, 1.08], "C5": [2.23, 1.83, 1.95], "H185": [-2.06, -2.65, 1.09], "Si21": [-0.42, -2.15, 2.83]}}, "change of HSE06's formation energy in a cell of twice the area, eV": 0.15, "higher_forms_without_the_electronic_search": {"r²SCAN": [{"eV_higher": 0.08, "net_spin_moment_mu_B": 0, "new_bonds_angstrom": {"C11–O237": 1.64, "O237–Al283": 1.74, "O251–Al283": 1.64, "O266–Al283": 1.65}}]}}, {"charge": "0", "formation_energy_eV": {"HSE06": 2.21, "HISS": 2.21, "r²SCAN": 1.94}, "in_HSE06": {"net_spin_moment_mu_B": 1, "atoms": [{"atom": "Al283", "bonds_angstrom": {"O251": 1.661, "O237": 1.668, "O266": 1.681, "C11": 2.277}, "bond_angles_degrees": [88.0, 101.9, 109.2, 114.1, 116.7, 120.3], "iao_charge": 1.33}, {"atom": "C11", "bonds_angstrom": {"Si16": 1.86, "Si21": 1.87, "Si27": 1.871, "Al283": 2.277}, "bond_angles_degrees": [97.7, 102.1, 111.7, 113.5, 114.2, 115.7], "iao_charge": -0.87, "iao_charge_in_the_clean_stack": -1.13}], "new_bonds_angstrom": {"C11–Al283": 2.28, "O237–Al283": 1.67, "O251–Al283": 1.66, "O266–Al283": 1.68}, "largest_move_of_a_host_atom_angstrom": {"within 5 Å": 0.31, "beyond": 0.11}, "hirshfeld_spins": {"C11": 0.46, "Al283": 0.07, "O237": 0.07}, "hyperfine_couplings_MHz": [{"atom": "C11", "isotope": "C-13", "isotropic": 44.8, "principal_values": [-9.2, -9.1, 152.8]}, {"atom": "O237", "isotope": "O-17", "isotropic": -13.9, "principal_values": [-40.5, -0.8, -0.6]}, {"atom": "C31", "isotope": "C-13", "isotropic": 19.1, "principal_values": [11.7, 11.8, 33.9]}, {"atom": "Si16", "isotope": "Si-29", "isotropic": 22.5, "principal_values": [16.5, 24.2, 26.8]}], "localised_orbitals": [{"eV": 1.01, "spin": "down", "filling": 0.0, "share_on_the_near_atoms": 0.74, "largest_shares": {"C11": 0.45, "Al283": 0.07}}], "included_correction_for_periodic_images_eV": 0.0, "near_atoms_angstrom": {"Al283": [0.0, 0.0, 0.0], "O251": [-1.6, -0.27, -0.36], "O237": [1.03, -1.31, -0.14], "O266": [0.72, 1.48, -0.36], "C11": [0.03, -0.32, 2.25], "Si213": [2.21, 1.86, 0.08], "H187": [-0.92, 2.64, 1.0], "Si198": [-3.0, 0.15, 0.23], "Si209": [0.98, -2.87, 0.16], "Si16": [-1.3, 0.9, 2.7], "Si27": [1.78, 0.18, 2.7], "H186": [2.99, -1.04, 1.06], "Si21": [-0.4, -2.08, 2.71], "C2": [-0.84, 2.61, 2.1], "C5": [2.22, 1.85, 1.98], "H185": [-2.12, -2.62, 1.06], "O273": [-0.3, -3.49, -0.6]}}, "change of HSE06's formation energy in a cell of twice the area, eV": -0.02}, {"charge": "−1", "formation_energy_eV": {"HSE06": 2.56, "HISS": 2.88, "r²SCAN": 2.02}, "in_HSE06": {"net_spin_moment_mu_B": 0, "atoms": [{"atom": "Al283", "bonds_angstrom": {"O251": 1.696, "O237": 1.697, "O266": 1.716, "C11": 2.006}, "bond_angles_degrees": [102.4, 108.7, 109.0, 111.6, 112.2, 112.6], "iao_charge": 1.24}], "new_bonds_angstrom": {"C11–Al283": 2.01, "O237–Al283": 1.7, "O251–Al283": 1.7, "O266–Al283": 1.72}, "largest_move_of_a_host_atom_angstrom": {"within 5 Å": 0.23, "beyond": 0.1}, "included_correction_for_periodic_images_eV": 0.13, "near_atoms_angstrom": {"Al283": [0.01, -0.1, 0.15], "O266": [0.72, 1.38, -0.35], "O251": [-1.58, -0.25, -0.41], "O237": [1.01, -1.38, -0.36], "C11": [0.02, -0.3, 2.14], "Si213": [2.18, 1.83, 0.08], "H187": [-0.9, 2.6, 1.02], "Si198": [-2.96, 0.14, 0.22], "Si209": [0.98, -2.88, 0.11], "Si16": [-1.25, 0.87, 2.71], "Si27": [1.71, 0.17, 2.7], "H186": [2.96, -1.04, 1.05], "Si21": [-0.39, -2.02, 2.68], "C2": [-0.83, 2.6, 2.12], "C5": [2.22, 1.85, 1.99], "H185": [-2.12, -2.6, 1.06], "O273": [-0.32, -3.58, -0.58]}}, "change of HSE06's formation energy in a cell of twice the area, eV": -0.03}], "to_add_to_HSE06's_formation_energies_eV": {"with Si from amorphous SiO₂ that is in equilibrium with the element O": -8.58}, "agreement_of_the_functionals": {"formation_energies_of_one_sign": "3 of 3"}, "run_times": ["r²SCAN relaxation in our DFT code (282 atoms): 48 s on 16 vCPUs (AMD EPYC).", "search of the defect's forms with the learned potential PET-MAD, 2 runs (282 atoms): 225 to 384 s each on 16 vCPUs (AMD EPYC, Intel Xeon).", "r²SCAN single point with a search for lower states in our DFT code (282 atoms): 100 s on 16 vCPUs (AMD EPYC).", "r²SCAN rough single points on the proposed forms in our DFT code, 4 runs (282 atoms): 56 to 141 s each on 16 vCPUs (AMD EPYC 9755, Intel Xeon 6975P-C).", "r²SCAN relaxation in our DFT code, 11 runs (282 atoms): 10 to 19 s each on one H100.", "relaxations with a learned potential, and not DFT, 6 runs (282 atoms): 8 to 18 s each on one shared H100.", "r²SCAN single point with a search for lower states in our DFT code, 3 runs (282 atoms): 13 to 39 s each on one H100.", "HSE06 relaxation in our DFT code (282 atoms): 221 s on 16 vCPUs (AMD EPYC).", "HSE06 single point with a search for lower states in our DFT code (282 atoms): 29 s on one H200.", "HSE06 relaxation in our DFT code, 7 runs (282 to 564 atoms): 16 to 56 s each on one H100.", "HSE06 single point with a search for lower states in our DFT code, 5 runs (282 atoms): 30 to 39 s each on one H100.", "HISS single point with a search for lower states in our DFT code, 3 runs (282 atoms): 46 to 66 s each on one H100.", "HISS single point with a search for lower states in our DFT code (282 atoms): 53 s on one H200.", "TASK single point with a search for lower states in our DFT code, 3 runs (282 atoms): 13 to 14 s each on one H100.", "TASK single point with a search for lower states in our DFT code (282 atoms): 84 s on 16 vCPUs (AMD EPYC).", "HSE06 relaxation in our DFT code (564 atoms): 32 s on one H200."]}